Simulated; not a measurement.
{"formula": "Li2NbI6", "space_group": "R-3", "property": "refractive index and optical absorption", "method": {"name": "r²SCAN+rVV10 by independent particles, moved to HSE06's gap, without excitons, local fields, phonons or spin–orbit coupling", "program": "dft", "known_error": "We have no test on magnets, and in our tests on 54 other crystals with direct gaps over 1.2 eV, it missed the refractive index measured below the gap by 3% on average."}, "notes": ["Spin–orbit coupling, which is left out, may change the gap and this spectrum.", "The onsets share the error of HSE06's gap. In our one test on a magnet of a 4d or 5d metal HSE06's gap was about 2 eV wider than the measured one, and in 44 magnetic insulators of 3d metals it missed by 0.7 eV on average.", "The remaining notes are on the crystal's structure and ground state.", "Without a U, the gap in r²SCAN+rVV10 of a compound with moments on an open d shell can be several times too narrow.", "r²SCAN+rVV10 can choose the wrong magnetic order, or give one to a crystal that really has none."], "caution": "Some of these results are doubtful; see the notes after them.", "structure": {"cell": {"a": 7.153, "c": 20.071}, "sites": [["Li", "6c", 0, 0, 0.3324], ["Nb", "3a", 0, 0, 0], ["I", "18f", 0.0022, 0.3204, 0.082]], "relaxed_in": "r²SCAN+rVV10", "starting_structure": "a calculated one, made by putting other elements into a structure from the Materials Project or the Crystallography Open Database and relaxing it with the learned potential PET-OMat"}, "values": {"refractive_index_at_long_wavelengths": 2.56, "electronic_permittivity": 6.55, "refractive_index_at_589_nm": 2.78, "refractive_index_at_589_nm_by_polarisation": {"across c": 2.74, "along c": 2.85}, "birefringence_at_long_wavelengths": 0.148, "birefringence_at_589_nm": 0.399, "abbe_number": null, "onset_of_direct_absorption_at_1_per_μm_eV": 1.16, "onset_above_band_gap_eV": 0.09, "onset_of_direct_absorption_at_10_per_μm_eV": 1.25, "direct_absorption_at_589_nm_per_μm": 3.9, "efficiency_of_an_ideal_solar_cell_0.5_μm_thick_by_direct_absorption_percent": 27.6}, "ground_state": {"method": "r²SCAN+rVV10", "program": "dft", "energy_above_hull_meV_per_atom": 11, "magnetic_order": "ferromagnetic"}, "notes_on_the_results": {"notes": ["Every transition is moved up by 0.86 eV, which makes the least direct gap 1.14 eV, as in HSE06. The band gap in HSE06 is 1.07 eV, and without phonons nothing is absorbed between the two.", "The transition across r²SCAN+rVV10's least direct gap, at Γ, is forbidden or nearly so: its Kane energy 2|p|²/m is under 0.01 eV. No transition at that point up to 3.0 eV higher has a mean Kane energy of 1 eV.", "The polarisations' onsets lie close together: their spread, from where one reaches 1 per μm to where all do, is 0.04 eV.", "Up to 8 eV, the mean ε₂, smoothed by 0.1 eV, has peaks of 5.2 at 1.3 eV, 4.3 at 2.9 eV and 4.2 at 4.8 eV.", "Light of 589 nm lies above the direct gap, so the index there is the real part of a complex one, which we haven't tested and which can change fast with the wavelength. The mean index rises by 0.0770 from 656 to 486 nm, for an Abbe number of 23.2, which doesn't count, since the crystal absorbs at or near those wavelengths.", "Sunlight (AM1.5G) offers 44.9 mA/cm² above the band gap of 1.07 eV, of which a film 500 nm thick on a mirror, with no reflection at its front, absorbs 38.8 by direct transitions. With only the radiative loss of a perfect absorber with that gap, a film's efficiency would be 27.6%. That is as uncertain as the absorption near the edge.", "The shift exceeds the gap that it corrects, so the strength of the absorption near the edge is uncertain. Where that absorption is strong, the index is uncertain too, even at long wavelengths. In a magnet one shift for all transitions is crude, and those within an ion's own shell, which colour many such crystals, are missing. Its magnetic order, with its orbitals, has less symmetry than the given structure, and so adds to any difference between polarisations. Domains, or warmth, would average that part out. Local fields would lower the index and the absorption most for light polarised perpendicular to its layers. In our tests on four layered semiconductors, that index less the one within the layers was 0.2 to 0.6 too high, so a large birefringence may be half the real one, and a small one many times too small or of the wrong sign. If p, d or f levels of I form a band edge, spin–orbit coupling mixes them, which can brighten a weak or forbidden transition, though not one that parity forbids.", "The order of its spins splits polarisations that the given structure makes alike, so the spread of the onsets is unsure, and the birefringence may owe something to that order.", "The remaining notes are on the crystal's structure and ground state.", "A distortion to a lower symmetry strains the crystal by up to 0.5% and shifts atoms by up to 0.03 Å, which is averaged out in the structure that is given."]}, "run_times": {"this_property": ["HSE06 single point with band energies (9 atoms, 3×3×3 k-mesh, bands at 12 k-points, spin-polarised): 1.9 min on 16 vCPUs (Intel Xeon).", "r²SCAN+rVV10 single point with independent-particle optics (9 atoms, 168 k-points, 84-point k-mesh for the optics, 118 bands, k·p interpolation between the k-points, spin-polarised): 79 s on 16 vCPUs (Intel Xeon).", "r²SCAN+rVV10 single point with independent-particle optics (9 atoms, 168 k-points, 1 k-point for the optics, 18 empty bands, spin-polarised): 2.8 min on 16 vCPUs (Intel Xeon).", "Together these used 96 vCPU-minutes."]}}